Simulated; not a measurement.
{"formula": "MgIrPtZn", "space_group": "F-43m", "property": "relaxed structure and formation energy", "method": {"name": "r²SCAN", "program": "our DFT code", "known_error": "On alloys and other crystals with few anions or none in our tests, it missed measured formation enthalpies by 0.05 eV per atom and volumes by 1.5% on average. Its competing phases and elements may have used any of our builds. Put on one zero, their energies agreed within 0.13 meV per atom in nine of ten, but about one magnetic run in fifty ended in another state."}, "notes": ["A learned potential took the relaxation's first steps, and DFT finished it. No distortion of lower symmetry was looked for, except any that an order of spins or orbitals brings, so the crystal may be unstable against one.", "The values with spin–orbit coupling rest on a further run, with no atom moved. All the others leave it out. In our tests on six compounds, our DFT code and VASP differed by 0.01 eV per atom on average in the coupling's effect on the formation energy.", "The hull is built from a list of measured and predicted phases of these elements, in the same method. Most of those were relaxed by a learned potential and then loosely by DFT, which in a few left the potential's cell as it was.", "In our tests the cohesive energies of 22 transition metals missed by 0.4 eV per atom on average, and a compound carries its elements' errors in proportion.", "The states at the Fermi level are averaged over about 0.1 eV.", "The formation energy is relative to hcp Mg, fcc Ir, fcc Pt and hcp Zn.", "Our list of phases has no other structure of this formula, so none was compared."], "values": {"formation_energy_eV_per_atom": -0.517, "energy_above_hull_meV_per_atom": 60, "cohesive_energy_eV_per_atom": 4.51, "band_gap_eV": 0.0, "states_at_fermi_level_per_eV_per_atom": 0.27, "unenhanced_sommerfeld_coefficient_mJ_per_K2_per_mol_of_atoms": 0.63, "density_g_per_cm3": 13.88, "volume_Å3_per_atom": 14.27, "magnetic_order": "none", "formation_energy_with_spin_orbit_eV_per_atom": -0.486, "band_gap_with_spin_orbit_eV": 0.0, "states_at_fermi_level_with_spin_orbit_per_eV_per_atom": 0.28, "dimensions_of_bonding": 3, "is_polar": false, "nearest_neighbours_Å": {"Ir–Zn": 2.65, "Mg–Ir": 2.65, "Mg–Pt": 2.65}, "neighbours": {"Mg": "4 Ir at 2.65 Å, 4 Pt at 2.65 Å and 6 Zn at 3.06 Å", "Ir": "4 Zn at 2.65 Å, 4 Mg at 2.65 Å and 6 Pt at 3.06 Å", "Pt": "4 Mg at 2.65 Å, 4 Zn at 2.65 Å and 6 Ir at 3.06 Å", "Zn": "4 Ir at 2.65 Å, 4 Pt at 2.65 Å and 6 Mg at 3.06 Å"}, "lowest_mixture_of_other_formulas": [{"formula": "IrZn", "space_group": "C2/m", "share_of_atoms": 0.5, "formation_energy_eV_per_atom": -0.24, "structure_is_from": "OQMD"}, {"formula": "MgPt", "space_group": "P4/mmm", "share_of_atoms": 0.5, "formation_energy_eV_per_atom": -0.912, "structure_is_by_analogy": true}], "energy_above_that_mixture_meV_per_atom": 60}, "structure": {"cell": {"a": 6.112}, "sites": [["Mg", "4a", 0, 0, 0], ["Ir", "4c", 0.25, 0.25, 0.25], ["Pt", "4d", 0.75, 0.75, 0.75], ["Zn", "4b", 0.5, 0.5, 0.5]], "relaxed_in": "r²SCAN", "before_relaxation": {"source": "a calculated one from the Alexandria database", "space_group": "F-43m", "cell": {"a": 6.176}, "sites": [["Mg", "4a", 0, 0, 0], ["Ir", "4c", 0.25, 0.25, 0.25], ["Pt", "4d", 0.75, 0.75, 0.75], ["Zn", "4b", 0.5, 0.5, 0.5]]}}, "notes_on_the_results": {"notes": ["No lower state came from starting with parallel spins."]}, "run_times": {"relaxation_and_ground_state": ["The learned potential PET-MAD, first guess at the structure, which DFT may not use (4 atoms): 13 s on 4 vCPUs (AMD EPYC).", "Our DFT code, r²SCAN single point, 4 runs (4 atoms): from 6 s (6×6×6 k-mesh, spin-polarised) to 8 s (8×8×8 k-mesh, spin-polarised, light settings) on 4 vCPUs (AMD EPYC), summing to 26 s.", "Our DFT code, r²SCAN relaxation, 2 runs (4 atoms, 4 steps): 8 s (9×9×9 k-mesh) and 17 s (15×15×15 k-mesh) on 4 vCPUs (AMD EPYC).", "Our DFT code, r²SCAN single point with band energies (4 atoms, 9×9×9 k-mesh, bands at 132 k-points): 9 s on 4 vCPUs (AMD EPYC).", "Our DFT code, r²SCAN single point with density of states (4 atoms, 13×13×13 k-mesh): 10 s on 4 vCPUs (AMD EPYC).", "Our DFT code, r²SCAN+SOC single point with density of states (4 atoms, 13×13×13 k-mesh): 11 s on 16 vCPUs (AMD EPYC).", "Together these used 8.5 vCPU-minutes."]}}